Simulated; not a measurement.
{"formula": "MnF3", "space_group": "C2/c", "property": "electric field gradients and quadrupole couplings", "method": {"name": "r²SCAN+U (U = 1.7 eV on Mn)", "program": "dft", "known_error": "In our tests on 74 crystals, none a known magnet or with a U, 83 quadrupole couplings lay typically 10% from the measured ones, but small ones can be far off, and in four salts with nearly degenerate d orbitals Fe's Mössbauer splittings were mostly 1.6 to 3 times too large."}, "notes": ["The gradients are for atoms at rest. Vzz is the tensor's principal value of largest size. A coupling is the size of eQVzz/h, for the isotope's tabulated quadrupole moment Q (Stone, IAEA, INDC(NDS)-0833, 2021). A site's number counts its element's sites in the structure's order.", "The gradients are those of the magnetic state, whose order, uneven filling of the orbitals or slight distortion can give a site a gradient or an asymmetry that the structure's symmetry forbids. Where it makes a site's atoms differ, the largest is given. An NQR line leaves out the hyperfine field of that order, which would split it.", "The remaining notes are on the crystal's structure and ground state.", "In our tests on five chlorides and bromides, the gap in r²SCAN with a U was up to 1.5 eV too narrow. We have tested no fluoride, whose gap may be several eV too narrow.", "r²SCAN+U can choose the wrong magnetic order, or give one to a crystal that really has none."], "caution": "Some of these results are doubtful; see the notes after them.", "values": {"sites": {"Mn": {"Vzz_1e21_V_per_m2": -4.4, "asymmetry": 0.83, "Vzz_axis": "at 89° to its shortest bond (to F)", "isotope": "55Mn", "quadrupole_coupling_size_MHz": 35.1, "highest_NQR_line_MHz": 9.56}, "F1": {"Vzz_1e21_V_per_m2": 13.6, "asymmetry": 0.22}, "F2": {"Vzz_1e21_V_per_m2": 14.3, "asymmetry": 0.17}}}, "structure": {"cell": {"a": 8.902, "b": 5.048, "c": 5.514, "beta": 125.23}, "sites": [["Mn", "4c", 0.25, 0.25, 0], ["F", "4e", 0, 0.6304, 0.25], ["F", "8f", 0.1929, 0.0378, 0.2606]], "relaxed_in": "r²SCAN+U (U = 1.7 eV on Mn)", "starting_structure": "a measured one from the Crystallography Open Database"}, "ground_state": {"method": "r²SCAN+U", "program": "dft", "energy_above_hull_meV_per_atom": 0, "magnetic_order": "ferromagnetic"}, "notes_on_the_results": {"notes": ["By Löwdin's projections, Mn's d orbitals hold 4.84 electrons, and dxy + dx²−y² − (dxz + dyz)/2 − dz² is −0.42, with z along the axis of Vzz. These counts move charge from anions to cations, so they compare only between sites with like neighbours, and to about 0.03 electron. A positive imbalance makes Vzz more positive, but uneven p orbitals, which aren't counted, often outweigh it.", "Where the asymmetry is near 1, Vzz's sign and axis say little.", "The remaining notes are on the crystal's structure and ground state.", "The electrons with a U may settle in several states, and this is the lowest that a search found in this cell."]}, "run_times": {"this_property": ["r²SCAN+U single point with electric field gradients (8 atoms, 384 k-points, spin-polarised): 12 s on 16 vCPUs (AMD EPYC).", "r²SCAN+U single point (8 atoms, 384 k-points, spin-polarised): 13 s on 16 vCPUs (AMD EPYC).", "Together these used 6.7 vCPU-minutes."]}}